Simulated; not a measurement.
{"material": "amorphous SiO₂/largely crystalline HfO₂ with an oxide layer of 75% Lu and 25% Ba", "family": "dipole layers between amorphous silica and largely crystalline hafnia", "design": {"dopant": "Lu", "codopant": "Ba", "share": 25}, "added_cations_1e14_per_cm2": {"Ba": 1.81, "Lu": 5.44}, "method": "Learned potentials made this structure. NEP89 quenched the two films, and PET-MAD relaxed them, and then, with every mass set to 25 u, melted the middle of the stack at 5000 K, held it at 3200 K for 4.5 ps, cooled it to 1400 K in 9 ps and then to 100 K, and relaxed it. r²SCAN at 500 eV (PAW, Γ point, dipole correction) then relaxed it for up to 12 steps, towards 0.12 eV/Å. Atoms tagged 0 stayed where the potentials put them, and those tagged 2 moved as one body. The undoped stacks' and crystalline oxides' values were calculated beforehand in the DFT code, with the same PAW files. A threshold shift is the vacuum step of a blank, which is the same stack with a layer of HfO₂, less this stack's.", "check_against_measurements": "This method missed its check: for six elements, differences between mean shifts were 0.32 V off, where 0.25 was allowed and predicting no change gives 0.44. That supports a large change's direction, and not its size. The other quantities are unchecked. No measured shift was compared for Ba. No measured shift was compared for Lu.", "limits": "There is no silicon channel, gate metal or fixed charge, and the layer was put at the interface by hand. The potentials have no explicit long-range electrostatics. PET-MAD's energies favour large dipoles more than r²SCAN's do, so it probably exaggerates differences between layers. The slab's free faces can set its gap. The melt's height is fixed by an assumed volume for each oxide, which the added thickness mostly repeats.", "note": "This is one small glass. Its step scatters from glass to glass by 0.6 to 1.2 V, depending on the layer, so only the mean of many is a prediction. A state's shares are as the DFT code divides it among the atoms, and another division would give other shares.", "zero_of_the_shifts": "The blank only adds HfO₂ to HfO₂, which should shift nothing, yet its vacuum step lies 0.26 ± 0.05 V from that of the stack with no layer, for an unknown cause. So the zero of these shifts is unsure by about that much, and those from the blank were mostly more negative than the measured ones.", "threshold_shift_of_all_cells_V": {"mean": -0.548, "standard_error": 0.073, "cells": 128, "mean_from_the_stack_with_no_layer": -0.284}, "r2SCAN": {"vacuum_step_hafnia_less_silica_eV": -1.133, "slab_gap_eV": 4.12, "highest_filled_state_shares": {"O": 0.8, "Si": 0.0, "Hf": 0.0, "Lu": 0.17, "Ba": 0.02}, "lowest_empty_state_shares": {"O": 0.4, "Si": 0.0, "Hf": 0.59, "Lu": 0.0, "Ba": 0.0}, "threshold_shift_V": 0.167, "largest_force_left_eV_per_angstrom": 0.069, "dopants": {"Ba": {"effective_coordination_number": 4.58, "oxygen_bond_angstrom": 2.704, "share_of_its_oxygens_on_Si": 0.6, "share_of_its_oxygens_on_Hf": 0.2}, "Lu": {"effective_coordination_number": 5.38, "oxygen_bond_angstrom": 2.21, "share_of_its_oxygens_on_Si": 0.57, "share_of_its_oxygens_on_Hf": 0.57}}, "Si_O_Si_bridges": 40, "oxygens_on_one_Si": 16, "O_O_bonds": 0}, "HSE06_on_that_structure": {"vacuum_step_hafnia_less_silica_eV": -1.247, "slab_gap_eV": 5.262}, "structure_from_the_learned_potentials": {"cell_angstrom": [10.5, 10.5, 29.0], "elements": "O Si Si Si O O O Si O O O O O O O Si O O Si Si O O Si O O Si O O Si O Si O Si O Si O O O Si O O O O O Si Si O O O Si O O O O Si O O Si O O O O O Si O Si O Si Si Si O O O O Hf O O O Hf Hf O Hf O Hf Hf O O Hf O O O O Hf O O O O Hf Hf O O O Hf O O Hf O O O O Hf O Hf Hf O O Hf Hf Hf O O O O O O O O O Hf O O Hf Hf Hf Hf O O O O Hf O O O O Lu O O Lu O Lu O O O O Lu Ba O O Lu O Lu O Ba", "tags": "0001010110010101001110110111000101111000000100001001010101111010110001011212121111122222121211121222222211212221121212112122121111212212112221111111111111111111111", "positions_angstrom": [[7.743, 0.365, 5.461], [9.655, 6.299, 8.079], [7.18, 1.645, 6.336], [9.914, 7.116, 10.919], [1.966, 5.513, 5.663], [2.682, 4.055, 9.551], [10.245, 7.582, 7.294], [1.875, 8.815, 10.085], [1.07, 10.08, 10.703], [6.762, 8.245, 5.266], [7.498, 1.3, 7.914], [10.433, 1.919, 10.754], [8.402, 5.485, 7.429], [9.293, 2.878, 13.034], [0.429, 5.288, 8.001], [9.628, 9.289, 13.176], [3.124, 0.401, 6.687], [3.268, 7.054, 7.425], [6.714, 0.54, 11.229], [2.889, 4.262, 11.149], [3.192, 5.832, 11.503], [9.973, 4.476, 5.709], [4.18, 7.025, 10.986], [5.332, 7.206, 12.063], [5.882, 6.712, 7.254], [8.029, 5.649, 15.362], [9.318, 8.32, 11.868], [7.189, 10.049, 10.016], [1.796, 0.036, 7.557], [5.55, 1.588, 6.136], [4.544, 6.226, 8.012], [0.897, 7.55, 10.351], [3.195, 3.532, 8.104], [9.118, 6.794, 9.525], [10.407, 2.522, 16.878], [8.995, 2.974, 17.63], [9.307, 4.674, 14.939], [1.057, 1.199, 8.452], [6.973, 10.341, 8.463], [4.412, 6.795, 5.127], [4.245, 4.676, 7.629], [9.366, 8.758, 5.275], [4.045, 2.17, 8.212], [2.666, 1.519, 10.656], [7.913, 9.271, 5.855], [8.308, 4.665, 6.032], [7.144, 5.593, 5.228], [2.264, 9.379, 8.603], [4.225, 3.384, 11.591], [2.872, 6.86, 5.847], [5.365, 10.351, 8.105], [4.779, 6.515, 9.571], [7.734, 9.245, 7.504], [7.824, 1.75, 11.239], [6.051, 6.814, 5.642], [0.853, 3.791, 16.477], [7.751, 3.126, 6.006], [9.32, 1.712, 11.93], [0.458, 9.036, 14.054], [3.265, 8.384, 10.84], [0.751, 4.046, 20.146], [1.903, 3.441, 7.092], [9.796, 5.791, 11.791], [0.908, 4.65, 6.569], [7.025, 0.867, 16.177], [3.963, 1.727, 11.633], [0.64, 10.018, 6.586], [0.274, 8.526, 6.095], [4.538, 0.976, 7.254], [1.186, 1.115, 10.13], [1.712, 7.989, 5.457], [9.547, 0.301, 12.635], [0.712, 2.034, 18.226], [2.185, 5.844, 22.052], [9.851, 2.418, 19.801], [10.158, 2.348, 21.845], [8.742, 0.724, 19.453], [2.186, 9.344, 22.055], [4.75, 2.334, 19.723], [4.585, 5.844, 19.725], [10.021, 1.407, 15.814], [9.874, 5.857, 19.768], [5.126, 9.029, 14.635], [3.652, 9.343, 23.452], [6.316, 0.6, 22.35], [7.431, 2.351, 22.053], [4.903, 5.849, 21.868], [6.316, 7.598, 22.351], [0.782, 7.644, 20.086], [4.946, 0.597, 23.825], [1.314, 5.791, 14.452], [7.762, 4.1, 23.869], [9.853, 9.433, 19.667], [6.061, 4.142, 20.166], [6.264, 2.385, 18.292], [7.428, 9.35, 22.055], [3.606, 4.066, 19.943], [3.651, 2.342, 23.452], [8.908, 2.348, 23.433], [10.201, 7.598, 23.8], [7.76, 0.601, 23.868], [10.157, 5.847, 21.845], [3.65, 5.843, 23.45], [4.903, 9.348, 21.869], [0.653, 5.838, 18.201], [2.158, 0.535, 18.716], [2.503, 7.592, 23.868], [8.698, 4.049, 19.959], [2.504, 4.093, 23.868], [4.947, 7.594, 23.825], [1.072, 0.593, 22.333], [6.052, 7.637, 20.241], [2.032, 7.599, 18.432], [1.072, 4.093, 22.33], [3.183, 9.362, 18.197], [2.503, 0.593, 23.873], [7.259, 4.241, 18.413], [8.908, 5.847, 23.433], [0.31, 5.803, 16.095], [3.312, 2.149, 18.193], [10.202, 4.095, 23.801], [5.996, 5.951, 18.268], [10.199, 0.598, 23.801], [4.947, 4.097, 23.826], [8.513, 9.185, 17.888], [4.904, 2.35, 21.869], [6.039, 0.541, 20.099], [3.515, 7.6, 19.981], [4.642, 9.32, 19.77], [8.757, 7.708, 20.03], [2.186, 2.342, 22.054], [7.281, 7.588, 18.637], [1.071, 7.594, 22.33], [8.907, 9.348, 23.433], [7.112, 0.442, 18.127], [7.43, 5.848, 22.053], [3.19, 5.934, 18.114], [8.479, 5.928, 18.318], [7.762, 7.598, 23.867], [6.316, 4.099, 22.351], [10.157, 9.348, 21.845], [0.748, 0.578, 20.251], [0.625, 9.574, 18.121], [3.525, 0.551, 20.157], [8.065, 2.565, 15.249], [1.172, 7.66, 16.453], [3.894, 1.102, 13.09], [9.928, 9.036, 16.08], [6.61, 10.238, 12.606], [5.578, 0.622, 14.327], [6.538, 2.508, 13.903], [7.236, 4.542, 16.283], [5.981, 9.242, 18.195], [1.697, 3.747, 12.023], [2.13, 4.057, 18.437], [6.732, 4.318, 12.213], [8.984, 6.88, 15.988], [8.478, 9.06, 14.319], [6.584, 8.191, 13.502], [7.12, 6.176, 14.165], [0.2, 4.538, 13.119], [5.295, 1.199, 10.83], [2.796, 7.97, 14.151]]}, "structure_after_r2SCAN": {"cell_angstrom": [10.5, 10.5, 29.0], "elements": "O Si Si Si O O O Si O O O O O O O Si O O Si Si O O Si O O Si O O Si O Si O Si O Si O O O Si O O O O O Si Si O O O Si O O O O Si O O Si O O O O O Si O Si O Si Si Si O O O O Hf O O O Hf Hf O Hf O Hf Hf O O Hf O O O O Hf O O O O Hf Hf O O O Hf O O Hf O O O O Hf O Hf Hf O O Hf Hf Hf O O O O O O O O O Hf O O Hf Hf Hf Hf O O O O Hf O O O O Lu O O Lu O Lu O O O O Lu Ba O O Lu O Lu O Ba", "tags": "0001010110010101001110110111000101111000000100001001010101111010110001011212121111122222121211121222222211212221121212112122121111212212112221111111111111111111111", "positions_angstrom": [[7.743, 0.365, 5.461], [9.655, 6.299, 8.079], [7.18, 1.645, 6.336], [9.925, 7.143, 10.889], [1.966, 5.513, 5.663], [2.675, 4.073, 9.54], [10.245, 7.582, 7.294], [1.874, 8.836, 10.085], [1.061, 10.096, 10.7], [6.762, 8.245, 5.266], [7.498, 1.3, 7.914], [10.439, 1.968, 10.711], [8.402, 5.485, 7.429], [9.277, 2.926, 12.973], [0.429, 5.288, 8.001], [9.64, 9.345, 13.112], [3.124, 0.401, 6.687], [3.268, 7.054, 7.425], [6.721, 0.577, 11.194], [2.912, 4.269, 11.134], [3.206, 5.837, 11.499], [9.973, 4.476, 5.709], [4.178, 7.04, 10.978], [5.34, 7.245, 12.036], [5.882, 6.712, 7.254], [8.077, 5.72, 15.275], [9.332, 8.353, 11.824], [7.21, 10.056, 10.012], [1.796, 0.036, 7.557], [5.55, 1.588, 6.136], [4.544, 6.226, 8.012], [0.905, 7.562, 10.315], [3.195, 3.532, 8.104], [9.106, 6.813, 9.512], [10.434, 2.62, 16.771], [9.034, 3.085, 17.53], [9.349, 4.734, 14.876], [1.057, 1.199, 8.452], [6.973, 10.341, 8.463], [4.412, 6.795, 5.127], [4.245, 4.676, 7.629], [9.366, 8.758, 5.275], [4.045, 2.17, 8.212], [2.677, 1.518, 10.622], [7.913, 9.271, 5.855], [8.308, 4.665, 6.032], [7.144, 5.593, 5.228], [2.264, 9.379, 8.603], [4.255, 3.39, 11.536], [2.872, 6.86, 5.847], [5.365, 10.351, 8.105], [4.777, 6.524, 9.566], [7.734, 9.245, 7.504], [7.817, 1.8, 11.173], [6.051, 6.814, 5.642], [0.893, 3.876, 16.357], [7.751, 3.126, 6.006], [9.309, 1.761, 11.866], [0.485, 9.137, 13.973], [3.257, 8.396, 10.847], [0.751, 4.15, 20.034], [1.903, 3.441, 7.092], [9.841, 5.815, 11.754], [0.908, 4.65, 6.569], [7.048, 0.95, 16.098], [3.976, 1.737, 11.587], [0.64, 10.018, 6.586], [0.274, 8.526, 6.095], [4.538, 0.976, 7.254], [1.188, 1.129, 10.121], [1.712, 7.989, 5.457], [9.529, 0.347, 12.554], [0.734, 2.132, 18.12], [2.169, 5.951, 21.941], [9.86, 2.528, 19.689], [10.142, 2.456, 21.735], [8.75, 0.832, 19.361], [2.17, 9.452, 21.944], [4.758, 2.442, 19.612], [4.595, 5.947, 19.613], [10.042, 1.483, 15.729], [9.879, 5.956, 19.659], [5.171, 9.076, 14.602], [3.635, 9.45, 23.342], [6.3, 0.707, 22.24], [7.415, 2.458, 21.942], [4.887, 5.956, 21.758], [6.3, 7.705, 22.24], [0.781, 7.751, 19.977], [4.93, 0.704, 23.714], [1.344, 5.882, 14.355], [7.746, 4.207, 23.758], [9.864, 9.536, 19.559], [6.058, 4.254, 20.058], [6.285, 2.488, 18.201], [7.412, 9.457, 21.945], [3.608, 4.166, 19.843], [3.635, 2.45, 23.342], [8.892, 2.455, 23.322], [10.184, 7.706, 23.689], [7.744, 0.708, 23.757], [10.14, 5.955, 21.735], [3.634, 5.95, 23.34], [4.887, 9.456, 21.759], [0.67, 5.938, 18.098], [2.175, 0.636, 18.615], [2.487, 7.7, 23.758], [8.695, 4.145, 19.856], [2.487, 4.2, 23.758], [4.93, 7.702, 23.715], [1.055, 0.701, 22.223], [6.048, 7.737, 20.128], [2.049, 7.7, 18.336], [1.055, 4.2, 22.22], [3.201, 9.467, 18.088], [2.487, 0.7, 23.763], [7.267, 4.346, 18.309], [8.892, 5.954, 23.322], [0.35, 5.895, 15.999], [3.338, 2.24, 18.074], [10.186, 4.202, 23.691], [6.009, 6.052, 18.161], [10.183, 0.705, 23.69], [4.93, 4.204, 23.716], [8.529, 9.295, 17.79], [4.888, 2.457, 21.759], [6.039, 0.647, 19.994], [3.512, 7.706, 19.874], [4.645, 9.423, 19.66], [8.756, 7.814, 19.922], [2.17, 2.449, 21.944], [7.293, 7.692, 18.528], [1.054, 7.702, 22.22], [8.891, 9.455, 23.322], [7.131, 0.539, 18.047], [7.414, 5.956, 21.943], [3.209, 6.038, 18.009], [8.491, 6.026, 18.223], [7.745, 7.705, 23.757], [6.3, 4.206, 22.241], [10.14, 9.455, 21.735], [0.753, 0.678, 20.142], [0.642, 9.668, 18.014], [3.526, 0.66, 20.056], [8.083, 2.642, 15.141], [1.214, 7.753, 16.351], [3.894, 1.12, 13.046], [9.968, 9.126, 16.001], [6.621, 10.299, 12.583], [5.567, 0.683, 14.308], [6.541, 2.545, 13.819], [7.257, 4.626, 16.181], [5.992, 9.352, 18.1], [1.744, 3.72, 12.023], [2.152, 4.155, 18.328], [6.738, 4.365, 12.115], [9.02, 6.955, 15.9], [8.501, 9.118, 14.258], [6.619, 8.248, 13.448], [7.198, 6.22, 14.044], [0.238, 4.557, 13.085], [5.295, 1.198, 10.779], [2.815, 8.052, 14.077]]}, "run_times": ["melt and quench of 2 cells with the learned potential PET-MAD, 64 runs (163 atoms): 1,997 to 6,034 s each on 4 vCPUs (AMD EPYC, Intel Xeon).", "r²SCAN relaxation, 128 runs (163 atoms): 150 to 2,032 s each on 16 vCPUs (AMD EPYC, Intel Xeon).", "HSE06 single point, 4 runs (163 atoms): 460 to 1,134 s each on 16 vCPUs (AMD EPYC, Intel Xeon)."]}